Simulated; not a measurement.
{"formula": "Rb2CeCu2Se4", "space_group": "C2/m", "property": "relaxed structure and formation energy", "method": {"name": "r²SCAN+rVV10", "program": "dft", "known_error": "On compounds with a large volume per atom in our tests, it missed measured formation enthalpies by 0.06 eV per atom and volumes by 1.7% on average. Its competing phases and elements may have used any of our builds. Put on one zero, their energies agreed within 0.13 meV per atom in nine of ten, but about one magnetic run in fifty ended in another state."}, "notes": ["A learned potential took the relaxation's first steps, and DFT finished it. No distortion of lower symmetry was looked for, except any that an order of spins or orbitals brings, so the crystal may be unstable against one.", "The hull is built from a list of measured and predicted phases of these elements, in the same method. Most of those were relaxed by a learned potential and then loosely by DFT, which in a few left the potential's cell as it was.", "In our tests the cohesive energies of 22 transition metals missed by 0.4 eV per atom on average, and a compound carries its elements' errors in proportion.", "A label such as Se1 counts that element's sites, in the structure's order.", "The formation energy is relative to bcc Rb, fcc Ce, fcc Cu and trigonal Se.", "Our list of phases has no other structure of this formula, so none was compared.", "r²SCAN leaves the 4f electron of trivalent Ce at the Fermi level, which can make an insulator a metal. A partly filled 4f shell has several states in r²SCAN, and a calculation can end in one that is up to 0.1 eV per atom above the lowest.", "r²SCAN+rVV10 puts Cu's and Ag's filled d levels too high, so such a compound's gap is typically 0.6 to 1.1 eV too narrow, and can close."], "caution": "Some of these results are doubtful; see the notes after them.", "values": {"formation_energy_eV_per_atom": -1.273, "energy_above_hull_meV_per_atom": 0, "cohesive_energy_eV_per_atom": 4.06, "band_gap_eV": 0.25, "gap_is_direct": false, "least_direct_gap_eV": 0.32, "density_g_per_cm3": 5.34, "volume_Å3_per_atom": 26.03, "magnetic_order": "none", "dimensions_of_bonding": 3, "is_polar": false, "nearest_neighbours_Å": {"Cu–Se": 2.43, "Ce–Se": 2.85, "Rb–Se": 3.39}, "neighbours": {"Rb": "7 Se at 3.39 to 3.58 Å", "Ce": "6 Se (2 at 2.85 and 4 at 2.88 Å) and 4 Cu at 3.41 Å [CeSe₆ octahedron]", "Cu": "4 Se (1 at 2.43, 2 at 2.49 and 1 at 2.51 Å), 2 Cu at 2.93 Å and 2 Ce at 3.41 Å [CuSe₄ tetrahedron]", "Se1": "3 Cu (2 at 2.49 and 1 at 2.51 Å), 1 Ce at 2.85 Å and 3 Rb (2 at 3.39 and 1 at 3.58 Å)", "Se2": "1 Cu at 2.43 Å, 2 Ce at 2.88 Å and 4 Rb (2 at 3.44 and 2 at 3.56 Å)"}, "shortest_distances_of_other_pairs_Å": {"Rb–Cu": 3.78, "Rb–Rb": 3.9}, "lowest_mixture_of_other_formulas": [{"formula": "RbCu2Se2", "space_group": "I4/mmm", "share_of_atoms": 0.556, "formation_energy_eV_per_atom": -0.65, "structure_is_by_analogy": true}, {"formula": "RbCeSe2", "space_group": "R-3m", "share_of_atoms": 0.444, "formation_energy_eV_per_atom": -2.017, "structure_is_from": "the Materials Project"}], "energy_above_that_mixture_meV_per_atom": -15}, "structure": {"cell": {"a": 14.993, "b": 4.128, "c": 8.012, "beta": 109.11}, "sites": [["Rb", "4i", 0.137, 0, 0.561], ["Ce", "2a", 0, 0, 0], ["Cu", "4i", 0.3214, 0, 0.0146], ["Se", "4i", 0.1999, 0, 0.1673], ["Se", "4i", 0.4785, 0, 0.234]], "relaxed_in": "r²SCAN+rVV10", "before_relaxation": {"source": "a calculated one from the Alexandria database", "space_group": "C2/m", "cell": {"a": 15.204, "b": 4.186, "c": 8.15, "beta": 108.99}, "sites": [["Rb", "4i", 0.137, 0, 0.5644], ["Ce", "2a", 0, 0, 0], ["Cu", "4i", 0.3219, 0, 0.0142], ["Se", "4i", 0.1991, 0, 0.1649], ["Se", "4i", 0.4789, 0, 0.2308]]}}, "notes_on_the_results": {"notes": ["With a gap as narrow as this crystal's, r²SCAN+rVV10 can put the wrong valley lowest, as it does in Ge.", "Through its 6 Se, Ce shares edges with 2 Ce and 4 Cu, and corners with 2 Cu. Through its 4 Se, Cu shares edges with 2 Ce and 2 Cu, and corners with 1 Ce and 2 Cu (Cu–Se–Cu 112°). That count leaves out Rb.", "No lower state came from starting with parallel or opposed spins.", "The band gap is indirect, from Γ to the zone-boundary point k = (0.5, 0.5, 0). The least direct gap lies at Γ. Here k is in the reciprocal axes of the conventional cell.", "Its Ce comes out tetravalent, with no moment, which is doubtful in a compound without N, O, F or Cl: in our tests Ce was trivalent in all 30 such compounds that had a gap and a measured structure, though most of their formulas ask for that. So the real crystal, if it exists, may have moments on Ce, and then a narrower gap or none, whatever the method's usual error."]}, "run_times": {"relaxation_and_ground_state": ["The learned potential PET-MAD, first guess at the structure, which DFT may not use (9 atoms): 17 s on 4 vCPUs (AMD EPYC).", "r²SCAN+rVV10 single point, 8 runs (9 atoms): from 13 s (72 k-points, light settings) to 38 s (160 k-points) on 4 vCPUs (Intel Xeon), summing to 2.7 min.", "r²SCAN+rVV10 single point, 6 runs: from 8 s (18 atoms, 30 k-points, spin-polarised, light settings) to 27 s (18 atoms, 32 k-points, spin-polarised, light settings) on 16 vCPUs (Intel Xeon), summing to 1.8 min.", "r²SCAN+rVV10 relaxation (9 atoms, 80 k-points, 5 steps): 21 s on 16 vCPUs (Intel Xeon).", "r²SCAN+rVV10 single point with band energies, 2 runs (9 atoms, 108 k-points): 12 s (bands at 179 k-points) and 12 s (bands at 32 k-points) on 16 vCPUs (Intel Xeon).", "Together these used 52 vCPU-minutes."]}}